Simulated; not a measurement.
{"formula": "ThO2", "space_group": "Fm-3m", "property": "the elastic constants, and the bulk, shear and Young's moduli", "method": {"name": "small strains, starting from the crystal as relaxed in SCAN", "program": "VASP 6.6.1", "run_in": "SCAN", "as_run": ["VASP strained the relaxed crystal, in SCAN."], "in_general": "The cell is strained slightly along each independent direction, its atoms are relaxed, and the elastic constants are read from the stresses, in the ground state's own method and magnetic order. The moduli are Hill's means for a dense polycrystal at 0 K. They say how a perfect crystal gives at first, and nothing of when it yields or breaks. Our DFT code, VASP or ABINIT gives the forces and stresses, and our own scripts fit the constants to them. Outside our DFT code they also relax the atoms, and they correct VASP's stress for its cutoff."}, "notes": ["VASP strained the relaxed crystal, in SCAN."], "structure": {"cell": {"a": 5.596}, "sites": [["Th", "4a", 0, 0, 0], ["O", "8c", 0.25, 0.25, 0.25]], "relaxed_in": "SCAN", "starting_structure": "a measured one from the Crystallography Open Database"}, "values": {"bulk_modulus_in_GPa": 203, "shear_modulus_in_GPa": 97, "Young's_modulus_in_GPa": 251}, "notes_on_the_results": {"notes": ["Elastic constants in GPa (atoms relaxed under strains of about 1%): C₁₁ = 376, C₁₂ = 117, C₄₄ = 79.9.", "A polycrystal, by Hill's mean: bulk modulus 203 GPa, shear modulus 97.1 GPa, Young's modulus 251 GPa, Poisson's ratio 0.29."]}, "run_times": {"this_calculation": ["The learned potential PET-OMat, finite-difference Hessian to precondition DFT's relaxation, 2 runs (3 atoms): 8 s each on 4 vCPUs (Intel Xeon).", "VASP, SCAN relaxation in a fixed cell for the elastic constants, 2 runs (3 atoms, 432 k-points): 80 s (2 steps) and 1.7 min (3 steps) on 4 vCPUs (AMD EPYC).", "Together these used 13 vCPU-minutes."]}}